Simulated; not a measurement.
{"formula": "BaW2P2", "space_group": "I4/mmm", "property": "Bader charges", "method": {"name": "r²SCAN, with Bader's analysis of the density", "program": "our DFT code", "known_error": "In our tests on over 100 crystals, our DFT code's and VASP's mean charges of an element differed by 0.01 e in the median, and by about 0.3 e at most, in perchlorates, where our DFT code's match a calculation with all the electrons."}, "notes": ["A Bader charge is not an oxidation state: in a salt it's usually smaller, and in an alloy it also counts how the atoms share the space.", "Our own script averages the atoms' charges, and gives any maximum of the density on a bond between two like atoms of a non-metal or metalloid to those atoms.", "Electrons between the atoms, as in an electride, count as an atom's unless the density has a maximum there.", "The values leave out spin–orbit coupling."], "structure": {"cell": {"a": 3.852, "c": 14.099}, "sites": [["Ba", "2a", 0, 0, 0], ["W", "4d", 0, 0.5, 0.25], ["P", "4e", 0, 0, 0.3631]], "relaxed_in": "r²SCAN", "starting_structure": "a calculated one from the Alexandria database"}, "values": {"mean_charges_e": {"Ba": 1.32, "W": 0.6, "P": -1.26}, "mean_basin_volumes_Å3": {"Ba": 25.4, "W": 16.9, "P": 22.8}}, "ground_state": {"method": "r²SCAN", "program": "our DFT code", "energy_above_hull_meV_per_atom": 79, "magnetic_order": "none"}, "run_times": {"this_property": ["Our DFT code, r²SCAN single point with Bader charges (5 atoms, 972 k-points): 13 s on 4 vCPUs (AMD EPYC)."]}}